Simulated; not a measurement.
{"formula": "BaBi4O6Br2", "space_group": "I4/mmm", "property": "Seebeck coefficient against doping and temperature", "of": {"carriers": "electrons"}, "method": {"name": "Boltzmann equation at a constant relaxation time, on r²SCAN's bands with spin–orbit coupling and without rVV10", "program": "The DFT code and BoltzTraP2 26.3.1", "known_error": "In our tests on six undoped semimetals at 300 K, it had the wrong sign in four, and missed the measured coefficients by 9 to 177 μV/K. In later tests with the DFT code on ScAs and WSi₂, whose bands overlap by over 1 eV, it had the right signs, and missed their small coefficients by up to 7 μV/K. Our only test on a doped crystal whose bands overlap by over 0.1 eV in r²SCAN was Cu₃SbSe₄, which is really a semiconductor, and there it missed measured coefficients by up to 340 μV/K. Our checks add no k-points between the lines that a note describes, so a value can occasionally be off by several times what they show, above all where many bands cross near an edge, as in a supercell."}, "notes": ["Each mass is that of one parabolic band with as many electrons and the same conductivity or Seebeck coefficient. Those are of the electrons alone, and count the undoped crystal's own among them.", "While one sign of carrier conducts, the coefficient depends on how the relaxation time changes with energy, and not on its length. The second set of values has scattering in proportion to the density of states, which in doped crystals missed measurements by more, nearly always falling short, and sometimes had the wrong sign. Among undoped semimetals it had the measured sign in CoSi, NbP, NbAs, TaAs and ScAs, but on r²SCAN's bands not in Fe₂VAl.", "Doping only moves the Fermi level in the static crystal's bands, which is crude at 10²¹ per cm³. Phonon drag and polarons are left out, and whether the crystal can be so doped or so heated isn't calculated."], "caution": "Some of these results are doubtful; see the notes after them.", "values": {"net_doping_per_cm3": [1e+18, 1e+19, 1e+20, 1e+21], "seebeck_coefficient_microvolt_per_K": {"300 K": [-2, -2, -4, -10], "600 K": [-9, -9, -12, -23], "900 K": [-16, -16, -19, -36]}, "seebeck_coefficient_with_scattering_by_density_of_states_microvolt_per_K": {"300 K": [-75, -76, -80, 6], "600 K": [-93, -93, -89, 10], "900 K": [-85, -84, -79, 4]}, "seebeck_coefficient_by_axis_microvolt_per_K": {"a": {"300 K": [-2, -2, -4, -10], "600 K": [-9, -9, -12, -23], "900 K": [-16, -16, -19, -36]}, "c": {"300 K": [9, 9, 11, 126], "600 K": [20, 21, 26, 152], "900 K": [36, 36, 43, 144]}}, "conductivity_over_relaxation_time_1e18_per_ohm_m_s": {"300 K": [23, 23, 23, 37], "600 K": [24, 24, 24, 36], "900 K": [26, 26, 26, 36]}, "conductivity_over_relaxation_time_by_axis_1e18_per_ohm_m_s": {"a": {"300 K": [34, 34, 34, 55], "600 K": [36, 36, 36, 55], "900 K": [39, 39, 39, 54]}, "c": {"300 K": [0.28, 0.28, 0.28, 0.021], "600 K": [0.26, 0.25, 0.25, 0.044], "900 K": [0.22, 0.22, 0.21, 0.07]}}, "undoped_seebeck_coefficient_microvolt_per_K": {"300 K": -2, "600 K": -9, "900 K": -16}, "undoped_seebeck_coefficient_with_scattering_by_density_of_states_microvolt_per_K": {"300 K": -75, "600 K": -93, "900 K": -85}, "undoped_seebeck_coefficient_by_axis_microvolt_per_K": {"a": {"300 K": -2, "600 K": -9, "900 K": -16}, "c": {"300 K": 9, "600 K": 20, "900 K": 36}}, "undoped_conductivity_over_relaxation_time_1e18_per_ohm_m_s": {"300 K": 23, "600 K": 24, "900 K": 26}, "undoped_conductivity_over_relaxation_time_by_axis_1e18_per_ohm_m_s": {"a": {"300 K": 34, "600 K": 36, "900 K": 39}, "c": {"300 K": 0.28, "600 K": 0.26, "900 K": 0.22}}, "undoped_carriers_of_each_sign_per_cm3": {"300 K": 3.2e+20, "600 K": 3.6e+20, "900 K": 4.3e+20}, "fermi_level_above_the_conduction_band_bottom_eV": {"300 K": [0.33, 0.33, 0.35, 0.64], "600 K": [0.35, 0.35, 0.37, 0.63], "900 K": [0.37, 0.37, 0.39, 0.62]}, "conductivity_mass_in_electron_masses": {"300 K": [0.51, 0.51, 0.52, 0.76], "600 K": [0.54, 0.54, 0.55, 0.78], "900 K": [0.58, 0.58, 0.59, 0.81]}, "seebeck_mass_in_electron_masses": {"300 K": [0.48, 0.48, 0.47, 0.33], "600 K": [0.45, 0.45, 0.45, 0.39], "900 K": [0.44, 0.44, 0.44, 0.45]}, "highest_power_factor_over_relaxation_time_1e10_W_per_m_K2_s": {"300 K": 0.59, "600 K": 1.9, "900 K": 4.6}, "doping_at_that_power_factor_per_cm3": {"300 K": 6e+20, "600 K": 1e+21, "900 K": 1e+21}, "seebeck_coefficient_at_that_power_factor_microvolt_per_K": {"300 K": -14, "600 K": -23, "900 K": -36}, "overlap_of_these_bands_eV": 0.41}, "structure": {"cell": {"a": 3.965, "c": 32.34}, "sites": [["Ba", "2a", 0, 0, 0], ["Bi", "4e", 0, 0, 0.2878], ["Bi", "4e", 0, 0, 0.4146], ["O", "4d", 0, 0.5, 0.25], ["O", "8g", 0, 0.5, 0.0568], ["Br", "4e", 0, 0, 0.1643]], "relaxed_in": "r²SCAN+rVV10", "starting_structure": "a calculated one from the Materials Project"}, "ground_state": {"method": "r²SCAN+rVV10", "program": "dft", "energy_above_hull_meV_per_atom": 136, "magnetic_order": "none"}, "notes_on_the_results": {"notes": ["The undoped crystal's own electrons and holes change the coefficient by 10 μV/K or more up to 10²⁰ per cm³ at 300 K, up to 10²⁰ at 600 K and up to 10²⁰ at 900 K, and the second set's often at heavier doping and lower temperature too. Those values hang on the overlap, and on giving electrons and holes the same relaxation time. r²SCAN can close a real gap.", "The bands have an overlap of 0.41 eV, against an overlap of 0.46 eV without spin–orbit coupling. A narrow gap or an overlap can change much with the method, and these results with it.", "The sums count the calculated bands' states within 1.2 eV of the band edges, with BoltzTraP2's limit on the Fermi function's argument (fd._FD_XMAX) set to 60. For the second set, our script finds the mean squared velocity at each energy in bins of 0.005 meV, on up to eight randomly shifted k-meshes.", "BoltzTraP2 interpolated the bands from 640 k-points that symmetry leaves distinct, and misses further points near the edges by about 1 meV. The crystal's lattice planes lie up to 16.2 Å apart, so each k-point near a band edge was put on a line of 16 across the zone, at right angles to those planes. As a check, the sums were repeated with lines of half as many, and with a Fourier series that is smoother from one line to the next, and on a coarser mesh of the interpolated bands, each time with other random shifts. That changes the given tables of Seebeck coefficients and conductivities by 1% or less, with a coefficient's size taken as at least 86 μV/K and at most 500.", "If the real crystal has a gap, even HSE06 may leave it too narrow or closed, since the structure was relaxed without one, which can move the bonds that set it.", "The undoped values hang on the overlap, and the coefficient above all on the assumption that electrons and holes have the same relaxation time.", "The values without an axis are for grains of all orientations side by side. It can conduct under 5% as well along c as it does at best, so the coefficient there is of little use, and a few carriers of the other sign can set it.", "The highest power factor is sought among the dopings of 10¹⁷ to 10²¹ per cm³ that give the coefficient the carriers' own sign, and leave the Fermi level within 0.5 eV of the overlap. At 600 and 900 K it is still rising at one of those limits. At 300, 600 and 900 K its coefficient is under 100 μV/K in size, so the carriers' own conduction of heat would leave a poor thermoelectric.", "The remaining notes are on the crystal's structure and ground state.", "The ground state's bands, in r²SCAN+rVV10, touch or overlap only slightly, and that functional can close a real gap.", "Spin–orbit coupling takes the ground state's density of states at the Fermi level from 0.10 to 0.14 per eV per atom."]}, "run_times": {"this_property": ["r²SCAN single point, 2 runs (13 atoms): 7 s (49 k-points) and 24 s (324 k-points) on 4 vCPUs (Intel Xeon).", "r²SCAN single point with band energies, 2 runs (13 atoms, 200 k-points): 11 s (bands at 103 k-points) and 16 s (bands at 289 k-points) on 16 vCPUs.", "r²SCAN single point with band energies (13 atoms, 200 k-points, bands at 6 k-points): 23 s on 4 vCPUs (Intel Xeon).", "r²SCAN+SOC single point with band energies, 3 runs (13 atoms, 256 k-points): from 38 s (bands at 30 k-points) to 79 s (bands at 135 k-points) on 16 vCPUs (Intel Xeon), summing to 2.7 min.", "r²SCAN+SOC single point with band energies, 2 runs (13 atoms, 256 k-points, bands at 218 k-points): 3.4 to 3.8 min each on 16 vCPUs (Intel Xeon).", "BoltzTraP2, band interpolation and Boltzmann transport, 4 runs (13 atoms, 9 bands): from 9 s (348 irreducible k-points) to 35 s (640 irreducible k-points) on 4 vCPUs (AMD EPYC), summing to 89 s.", "Together these used 2.9 vCPU-hours."]}}